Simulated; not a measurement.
{"material": "amorphous Co₇₁Ta₂₀Zr₉", "nominal_atomic_percent": {"Co": 71.0, "Ta": 20.0, "Zr": 9.0}, "how_its_cells_were_made": "The learned potential PET-OMat-S 1.0 cooled 4 melts of about 100 atoms (starting temperature 2000 to 2100 K) at 16 to 17 K/ps, with its pressure corrected to DFT's, to 45% of their starting temperature, and then to 300 K in a few ps. VASP, in r²SCAN at one k-point, with collinear spin from a ferromagnetic start, then relaxed each glass's atoms and volume at 0 K. So fast a quench leaves more disorder than a real glass has, and the composition may really crystallise or unmix.", "cell": "Number 2 of 4. One cell's values scatter about the glass's.", "atoms_in_the_cell": {"Co": 72, "Ta": 20, "Zr": 9}, "structure": {"method": "A learned potential's quench, relaxed in r²SCAN by VASP.", "cubic_cell_side_angstrom": 10.99, "positions_angstrom": {"Co": [[2.96, 8.49, 9.84], [1.68, 4.11, 6.4], [10.96, 4.58, 0.04], [4.01, 7.44, 0.66], [6.32, 5.64, 3.61], [3.55, 10.05, 0.53], [3.76, 10.46, 8.69], [5.04, 9.15, 6.65], [5.95, 5.3, 5.8], [7.25, 8.95, 7.59], [2.83, 8.97, 5.39], [8.05, 7.06, 2.57], [10.31, 9.71, 10.95], [7.59, 10.16, 9.68], [8.65, 2.86, 6.68], [1.38, 6.06, 7.63], [3.33, 1.19, 10.21], [10.07, 3.34, 1.85], [1.9, 6.4, 2.0], [9.51, 7.87, 4.37], [8.75, 5.52, 0.39], [7.0, 4.57, 9.84], [10.71, 7.07, 0.37], [10.78, 6.02, 5.46], [3.81, 5.59, 6.85], [2.39, 1.4, 1.24], [3.75, 5.04, 0.53], [7.36, 0.53, 0.64], [10.23, 10.12, 3.88], [1.65, 10.52, 10.24], [6.77, 10.59, 5.7], [10.79, 10.74, 8.92], [3.46, 2.69, 3.02], [9.81, 3.69, 4.37], [0.09, 2.39, 5.86], [1.37, 4.18, 4.06], [0.79, 8.19, 3.77], [0.69, 8.35, 9.23], [8.35, 0.24, 7.55], [6.08, 1.38, 4.21], [8.78, 7.13, 6.81], [9.38, 8.95, 8.47], [5.72, 7.81, 2.64], [9.6, 0.57, 1.67], [2.94, 0.16, 3.34], [10.57, 10.92, 6.71], [1.54, 8.39, 0.72], [10.28, 4.46, 6.97], [8.49, 5.6, 4.88], [5.42, 3.95, 7.92], [7.4, 6.99, 9.22], [0.62, 3.92, 8.81], [4.52, 1.89, 8.29], [7.27, 3.5, 4.76], [5.97, 10.96, 7.94], [8.91, 9.48, 5.92], [5.96, 9.32, 0.91], [8.15, 4.56, 2.65], [10.17, 1.89, 8.07], [9.98, 8.6, 2.08], [1.8, 9.95, 7.64], [9.3, 3.62, 9.29], [2.26, 2.05, 5.02], [3.05, 4.04, 8.34], [7.91, 2.04, 2.76], [4.51, 7.17, 4.97], [6.48, 1.97, 6.46], [2.29, 3.27, 10.3], [5.79, 7.0, 7.36], [9.1, 0.96, 10.05], [5.5, 0.34, 10.24], [5.13, 9.74, 4.15]], "Ta": [[3.15, 7.79, 7.54], [1.83, 3.86, 1.61], [8.22, 8.19, 0.21], [1.89, 6.08, 10.18], [7.66, 4.95, 7.5], [0.25, 8.25, 6.53], [3.26, 8.6, 2.87], [5.01, 3.17, 10.67], [5.45, 8.68, 9.56], [2.17, 6.45, 4.99], [8.09, 3.0, 0.49], [0.99, 10.41, 1.92], [6.3, 5.99, 0.86], [4.0, 5.68, 2.9], [7.18, 2.11, 8.87], [1.25, 10.77, 5.03], [4.78, 5.87, 9.35], [0.22, 1.82, 10.92], [5.79, 3.47, 2.53], [0.42, 1.85, 3.14]], "Zr": [[10.51, 5.85, 2.78], [7.68, 9.97, 2.9], [5.01, 0.64, 1.92], [9.99, 6.33, 8.99], [4.27, 3.53, 5.39], [6.93, 7.82, 5.07], [4.1, 0.42, 5.91], [8.9, 1.07, 4.9], [1.82, 1.58, 7.85]]}}, "density": {"method": "The volume that VASP's r²SCAN gave after the learned potential's quench.", "known_error": "Against 31 measured amorphous metals it was 3% high on average, and its root-mean-square error in a change was 9%.", "g_per_cm3": 10.9}}